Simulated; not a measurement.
{"formula": "Y2Au2Zn", "space_group": "P4/mbm", "property": "orbital make-up of the electronic states", "method": {"name": "r²SCAN, with Löwdin's projections of the states", "program": "our DFT code", "known_error": "In our tests on 61 crystals, our DFT code and VASP agreed within 0.05 eV on a centre and 1 point on a share nine times in ten, but another choice of orbitals often changes a share by 10 to 60% of itself, and typically moves a centre by 0.1 eV, or by 0.3 for an early metal's d and 0.7 for a metal's p."}, "notes": ["Our DFT code projects the states on free atoms' orbitals, made orthogonal by Löwdin's method, and our own script averages over energy, so counts and shares are approximate.", "A shell's centre is the mean energy of the middle 80% of its filled states, over all its element's atoms, and its marks are the means around their 10% and 90% points. Its count includes its share of the bonds, so a formally empty shell has one too.", "In our tests against measurement (in arXiv:1505.05245 and arXiv:2007.11150), r²SCAN put the d states of Zn and Cd 1.6 to 3.2 eV too high.", "Energies are from the Fermi level, and states are counted down to −12 eV, or −17 for Y 4d and Zn 3d. A shell may have gaps between its marks, so its centre is a mean and needn't be a level. Weight in a distant band can pull a mark far out, and the centre too.", "Densities of states are of both spins, and are converged to about 5%, except beside narrow peaks and in dips. Those at the Fermi level are averaged over about 0.1 eV, so beside a steep edge they take in its tail.", "The rest of the states lies in shells that aren't named, such as most elements' outer s, or in no orbital, as between the atoms. Most metals' empty p shells aren't projected on, so their neighbours' counts and shares take in part of that weight.", "The d shell of Y is wide enough to take in part of the neighbours' states, so its weight in the filled states and at the Fermi level can be too high.", "These states are calculated without spin–orbit coupling, which would split Au 5d."], "structure": {"cell": {"a": 7.705, "c": 3.802}, "sites": [["Y", "4g", 0.1714, 0.6714, 0], ["Au", "4h", 0.3685, 0.8685, 0.5], ["Zn", "2b", 0, 0, 0.5]], "relaxed_in": "r²SCAN", "starting_structure": "a calculated one from the Alexandria database"}, "values": {"filled_shells": {"Y 4d": {"electrons_per_atom": 2.3, "centre_eV": -2.45, "lower_mark_eV": -5.9, "upper_mark_eV": -0.2}, "Au 5d": {"electrons_per_atom": 9.6, "centre_eV": -5.25, "lower_mark_eV": -6.1, "upper_mark_eV": -4.4}, "Zn 3d": {"electrons_per_atom": 10.0, "centre_eV": -7.1, "lower_mark_eV": -7.2, "upper_mark_eV": -6.9}}, "states_at_the_fermi_level_per_eV_per_atom": 0.8, "mean_states_per_eV_per_atom_in_ranges_from_the_fermi_level": {"−1.5 to 0 eV": 0.49, "−0.3 to 0 eV": 0.84, "0 to 0.3 eV": 0.71, "0 to 1.5 eV": 0.58}, "shares_at_the_fermi_level_percent": {"Y 4d": 59, "Au 5d": 3, "the rest": 38}, "states_at_the_fermi_level_per_eV_per_atom_of_its_element": {"Y 4d": 1.17, "Au 5d": 0.064, "Zn 3d": 0.006}}, "ground_state": {"method": "r²SCAN", "program": "our DFT code", "energy_above_hull_meV_per_atom": 97, "magnetic_order": "none"}, "notes_on_the_results": {"notes": ["Within 1.5 eV of the Fermi level the density of states, per eV and atom and averaged over about 0.1 eV, is highest (0.86) at −0.05 eV. It stays above half of that from −0.88 to +0.62 eV. Within 1.5 eV of the Fermi level it is lowest (0.19) at −1.35 eV."]}, "run_times": {"this_property": ["Our DFT code, r²SCAN single point with density of states (10 atoms, 225 k-points, 1,377-point k-mesh for the density of states): 20 s on 16 vCPUs (AMD EPYC)."]}}